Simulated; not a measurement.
{"property": "XPS core-level shifts at a defect", "host": "monoclinic HfO₂", "formula": "HfO2", "space_group": "P2_1/c", "defect": "C on a site of O next to N on a site of O", "symbol": "C_O–N_O(+1)", "charge": 1, "series": ["Core-level shifts of C in monoclinic HfO₂", "Core-level shifts of N in monoclinic HfO₂", "Core-level shifts of the host's atoms around a guest on a site of O next to N on a site of O in monoclinic HfO₂"], "method": "Every value is calculated by DFT, and not measured, in the plane-wave PAW program VASP 6.6.1. The cell has 144 sites, on a lattice from r²SCAN in our DFT code, with one mean-value k-point, a cutoff of 410 eV and the PAW files C, Hf_sv_GW, N and O. The start is the lowest state of this charge in an earlier search of many sites, shapes and spins, in r²SCAN and HSE06. Its relaxation is in the meta-GGA r²SCAN, as a closed shell. That state's bonds, charges and core levels are used to choose at most three atoms, within 5.5 Å of the defect. On that structure, r²SCAN, the screened hybrid HSE06 and the GGA PBEsol give each one's binding energy as the difference of two total energies (ΔSCF), without and with a whole core hole. Its electron leaves the cell, the valence electrons relax, and the atoms and the other core electrons are held. The hole has no spin, and there is no spin–orbit coupling. Such an energy holds a constant of the PAW file, so only its shift is given, from a reference in the same supercell. Our own code aligns each cell with the perfect one by its far atoms' core levels, and takes out the potential of a charged defect's images, as Kumagai and Oba's point charges (Phys. Rev. B 89, 195205) in the crystal's calculated static permittivity. Bader charges are from critic2, with the smooth valence density summed in the whole density's basins, so they can differ from all-electron ones. The warm-ups start from neutral atoms' density, which in a charged cell draws a harmless warning from VASP's mixer (BRMIX).", "definitions": "A positive shift is to a higher binding energy. It's that between two peaks of one sample, with one Fermi level, in the limit of few defects. A defect that moves the Fermi level also moves all the peaks together, which isn't counted. A charged defect's own potential is counted, with no screening by free carriers or by a nearby defect of the other sign. The initial-state part is from the Kohn–Sham core level in the ground state, and the screening part is the rest, which is negative where the electrons screen the hole better than at the reference. The final state is the one that an SCF with a closed shell reached, and there are no satellites, widths or intensities. Few atoms lie beside a dilute defect, so a shift doesn't show that its peak could be seen. A small v is a vacancy.", "lab_check": "This method missed its lab check, whose mark was a mean miss of 25%. On 36 shifts of a host's atom with one or two known bonds changed, r²SCAN's mean miss was 0.63 eV, or 56% of the measured shifts' mean size (59% in HSE06 and 52% in PBEsol). Of the 34 that were measured at 0.3 eV or more, it gave 33 the right sign and 1 almost no shift, but it gave the smaller shift of Si–H in silicon the wrong sign. All are lines of O, C, Si, Ge or As, so no metal's line was checked, and none was measured at a lone defect in a bulk crystal. They are of the same bond at a surface, at an interface or in a film, where its strain, screening and charge differ. Our shift was too large in 13 of the 14 where our defect was charged (mostly O–H), and too small in 15 of the 22 where it was neutral. On 6 shifts between two forms of a guest, mostly in heavily doped or implanted samples, r²SCAN's mean miss was 2.55 eV (89%), with every sign right. Most of that miss is from two shifts in SiO₂ between forms of opposite charge, which it made about 2.5 times too large.", "known_error": "In our tests in r²SCAN, a cell about twice as large moved 35 shifts at 16 charged defects by a mean 0.02 eV (1.5% of their mean size) and at most 0.08, and 12 shifts at 6 neutral ones by a mean 0.04 eV (6%) and at most 0.15, at a deep defect in silicon. A cutoff of 600 eV with harder PAW files for the light elements moved 20 shifts by a mean 0.01 eV (0.7%). Like atoms' core levels in the perfect cells differ by up to 0.04 eV, and mostly by under 0.01, so a shift of under 0.1 eV means little. Searching 61 defects again, with three times the random moves, found a lower state at 7 of their 183 stable charges (4%).", "notes": ["In our tests on a few gas molecules, this PAW file for Hf, with its frozen core, made Hf 4f shifts from the HfO₂ molecule's line about 0.3 eV (19%) larger than all-electron ΔSCF's in PySCF."], "lines": [{"line": "C 1s", "atom": "C1", "which": "the defect's own C", "neighbours_in_r²SCAN": "1 N at 1.30 Å and 4 Hf at 2.31 to 2.84 Å", "Bader_charge_in_r²SCAN_e": -0.15, "against": "the line of C_i(+4) in the same crystal", "shift_eV": {"r²SCAN": -7.79, "HSE06": -7.82, "PBEsol": -7.31}, "agreement_between_methods": "The three methods agree on the sign. They span 0.51 eV, or 7% of their mean size.", "parts_in_r²SCAN_eV": {"initial_state": -6.42, "screening": -1.37}, "alignment_and_images_included_in_r²SCAN_eV": -0.56, "reference_sites_in_r²SCAN": [{"neighbours": "4 O at 1.39 to 1.43 Å and 4 Hf at 2.61 to 2.81 Å", "Bader_charge_e": 2.1}]}, {"line": "N 1s", "atom": "N2", "which": "the defect's own N", "neighbours_in_r²SCAN": "1 C at 1.30 Å and 3 Hf at 2.12 to 2.65 Å", "Bader_charge_in_r²SCAN_e": -1.53, "against": "the line of N_O(-1) in the same crystal", "shift_eV": {"r²SCAN": 2.57, "HSE06": 2.56, "PBEsol": 2.46}, "agreement_between_methods": "The three methods agree on the sign. They span 0.11 eV, or 4% of their mean size.", "parts_in_r²SCAN_eV": {"initial_state": 2.49, "screening": 0.08}, "alignment_and_images_included_in_r²SCAN_eV": 0.38, "reference_sites_in_r²SCAN": [{"neighbours": "4 Hf at 2.10 to 2.17 Å and 4 O at 2.57 to 2.70 Å", "Bader_charge_e": -1.7}]}, {"line": "Hf 4f", "atom": "Hf4", "which": "the Hf whose bonds the defect changes most, or one of several such, which is on or near a site of its own, 2.1 Å from the nearest part of the defect", "neighbours_in_r²SCAN": "5 O at 2.10 to 2.16 Å, 1 N at 2.12 Å and 1 C at 2.31 Å", "Bader_charge_in_r²SCAN_e": 2.47, "against": "the line of Hf in the perfect crystal", "shift_eV": {"r²SCAN": -0.46, "HSE06": -0.49, "PBEsol": -0.35}, "agreement_between_methods": "The three methods agree on the sign. They span 0.14 eV, or 32% of their mean size.", "parts_in_r²SCAN_eV": {"initial_state": -0.11, "screening": -0.35}, "alignment_and_images_included_in_r²SCAN_eV": 0.21, "reference_sites_in_r²SCAN": [{"neighbours": "7 O at 2.04 to 2.25 Å", "Bader_charge_e": 2.65}]}], "structure_in_r²SCAN": {"shape": "One C lies between the sites, with 1 N at 1.30 Å, 4 Hf at 2.31 to 2.84 Å and 6 O at 2.54 to 2.95 Å. One N lies 0.78 Å from a 3-fold site of O, with 1 C at 1.30 Å, 3 Hf at 2.12 to 2.65 Å and 4 O at 2.66 to 2.74 Å. A 3-fold site of O is empty, 1.10 Å from the C and 2.17 Å from the N. Those two atoms are 1.30 Å apart. The empty site of O is of kind 2 of 2, which has 3 Hf at 2.04 to 2.14 Å in the perfect crystal. The site of O that holds N is of kind 2 of 2, which has 3 Hf at 2.04 to 2.14 Å in the perfect crystal.", "largest_force_eV_per_Å": 0.03, "triplet_above_the_closed_shell_at_this_structure_and_k_point_eV": 0.82, "nearest_and_most_shifted_atoms": {"columns": "atom, x, y and z (Å from the defect's middle), Bader charge (e), and initial-state shift (eV; C 1s, Hf 4f, N 1s and O 1s) from its own site in the perfect crystal, or for one of the defect's own atoms from its reference", "rows": ["C1 0.260 -0.151 -0.179 -0.15 -6.42", "N2 -0.206 1.037 -0.403 -1.53 +2.49", "Hf3 1.124 -2.307 -0.201 +2.56 +0.25", "Hf4 -1.974 0.131 0.347 +2.47 -0.11", "Hf5 0.692 -0.160 2.585 +2.61 +0.42", "Hf6 1.220 2.799 -0.136 +2.61 +0.26", "O7 2.086 -1.316 1.498 -1.35 +0.51", "O8 0.390 -1.797 -2.109 -1.26 +0.36", "O9 -1.059 0.804 2.191 -1.31 +0.37", "O10 1.789 1.359 1.347 -1.34 +0.20", "Hf11 -1.366 2.368 -2.374 +2.64 +0.48", "O12 -0.157 0.885 -3.060 -1.29 +0.17", "O13 2.284 1.277 -1.350 -1.34 +0.12", "O14 -0.643 -3.374 -0.359 -1.31 +0.21", "O15 -0.474 -1.738 3.141 -1.31 +0.30", "O16 -2.821 1.255 -1.289 -1.35 +0.56", "O17 0.335 3.411 -1.950 -1.30 +0.38", "O18 1.336 1.236 3.936 -1.34 +0.39"]}, "references": {"C_i(+4)": "One C lies between the sites, with 4 O at 1.39 to 1.43 Å and 4 Hf at 2.61 to 2.81 Å. Of the host's other atoms, these have drawn apart: Hf–O from 2.14 to 2.90 Å, O–Hf from 2.16 to 2.97 Å and Hf–O from 2.14 to 2.81 Å.", "N_O(-1)": "One N lies on a 4-fold site of O, with 4 Hf at 2.10 to 2.17 Å and 4 O at 2.57 to 2.70 Å. The site of O that holds N is of kind 1 of 2, which has 4 Hf at 2.14 to 2.25 Å in the perfect crystal."}, "primitive_cell_Å": ["5.1136 0.0000 -0.0068", "0.0000 5.1816 0.0000", "-0.8647 0.0000 5.2237"], "supercell_matrix": [[-1, 2, -1], [1, 2, 1], [2, -1, -1]], "nearest_image_Å": 12.4}, "run_times": ["r²SCAN relaxation in VASP, with core levels and a triplet's single point, 3 runs (144 to 145 atoms): 472 to 1,215 s each on 16 vCPUs (AMD EPYC).", "r²SCAN relaxation of the perfect cell in VASP, with core levels and Bader charges (144 atoms): 341 s on 16 vCPUs (AMD EPYC).", "r²SCAN single point in VASP, and its Bader charges in critic2, 4 runs (144 to 145 atoms): 246 to 357 s each on 16 vCPUs (AMD EPYC, Intel Xeon).", "r²SCAN single points without a core hole and with each, in VASP, from a semilocal warm-up, 5 runs (144 to 145 atoms): 404 to 891 s each on 16 vCPUs (AMD EPYC).", "HSE06 single point without a core hole, in VASP, from a semilocal warm-up, 4 runs (144 to 145 atoms): 1,096 to 2,085 s each on 16 vCPUs (AMD EPYC, Intel Xeon).", "HSE06 single point with a core hole, in VASP, from a semilocal warm-up, 8 runs (144 to 145 atoms): 1,209 to 2,022 s each on 16 vCPUs (AMD EPYC, Intel Xeon).", "PBEsol single points without a core hole and with each, in VASP, from a semilocal warm-up, 5 runs (144 to 145 atoms): 272 to 921 s each on 16 vCPUs (AMD EPYC).", "PBEsol single point without a core hole, in VASP, from a semilocal warm-up (144 atoms): 222 s on 16 vCPUs (AMD EPYC)."]}